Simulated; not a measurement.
{"formula": "PbPdIO6", "space_group": "C2", "property": "Bader charges", "method": {"name": "r²SCAN, with Bader's analysis of the density", "program": "our DFT code", "known_error": "In our tests on over 100 crystals, our DFT code's and VASP's mean charges of an element differed by 0.01 e in the median, and by about 0.3 e at most, in perchlorates, where our DFT code's match a calculation with all the electrons."}, "notes": ["Sites are numbered by element in the order of the structure's list, and are given only where an element's atoms differ by 0.05 e or more.", "A Bader charge is not an oxidation state: in a salt it's usually smaller, and in an alloy it also counts how the atoms share the space.", "Our own script averages the atoms' charges, and gives any maximum of the density on a bond between two like atoms of a non-metal or metalloid to those atoms.", "The values leave out spin–orbit coupling.", "The remaining notes are on the crystal's structure and ground state.", "r²SCAN can choose the wrong magnetic order, or give one to a crystal that really has none."], "caution": "The crystal's structure or ground state is in some doubt; see the notes after the results.", "values": {"mean_charges_e": {"Pb": 1.59, "Pd": 1.32, "I": 3.52, "O": -1.07}, "charges_of_unlike_sites_e": {"O1": -1.04, "O2": -1.11, "O3": -1.07}, "mean_basin_volumes_Å3": {"Pb": 22.1, "Pd": 13.1, "I": 8.9, "O": 14.4}}, "structure": {"cell": {"a": 5.407, "b": 9.047, "c": 5.339, "beta": 91.32}, "sites": [["Pb", "2a", 0, 0, 0], ["Pd", "2b", 0, 0.6672, 0.5], ["I", "2b", 0, 0.3328, 0.5], ["O", "4c", 0.1262, 0.4941, 0.7009], ["O", "4c", 0.1543, 0.198, 0.7168], ["O", "4c", 0.2037, 0.8248, 0.6902]], "relaxed_in": "r²SCAN", "starting_structure": "a calculated one from the Alexandria database"}, "ground_state": {"method": "r²SCAN", "program": "our DFT code", "energy_above_hull_meV_per_atom": 32, "magnetic_order": "antiferromagnetic"}, "notes_on_the_results": {"notes": ["The remaining notes are on the crystal's structure and ground state.", "Without a U, the gap in r²SCAN of a compound with moments on an open d shell can be several times too narrow."]}, "run_times": {"this_property": ["Our DFT code, r²SCAN single point with Bader charges (18 atoms, 144 k-points, spin-polarised): 56 s on 16 vCPUs (Intel Xeon)."]}}